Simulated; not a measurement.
{"title": "Zn(C₂H₅)₂(g) + H* → ZnC₂H₅* + C₂H₆(g), at a surface N adatom on H-covered GaN(0001)-2×2 with N adatoms", "sort": "exchange with a surface group", "process": "epitaxy on GaN from the vapour, or its doping, pretreatment or contamination", "equation": "Zn(C₂H₅)₂(g) + H* → ZnC₂H₅* + C₂H₆(g)", "surface": "H-covered GaN(0001)-2×2 with N adatoms: the face that ends in Ga, with one adatom over a hollow and one rest atom in each 2×2 unit. Each dangling bond bears H. The site is a surface N atom. In the equation, * marks a group on the surface.", "molecules": ["diethylzinc"], "series": [{"series": "exchange with a surface group, as the reaction changes (crystal: GaN; face: (0001)-2×2 with N adatoms; cover of the other sites: H; at a surface N adatom)", "what_changes": "the reaction", "here": "Zn(C₂H₅)₂(g) + H* → ZnC₂H₅* + C₂H₆(g)"}, {"series": "exchange with a surface group, as the face changes (reaction: Zn(C₂H₅)₂(g) + H* → ZnC₂H₅* + C₂H₆(g); crystal: GaN; cover of the other sites: H)", "what_changes": "the face", "here": "(0001)-2×2 with N adatoms, at a surface N adatom"}, {"series": "exchange with a surface group, as the crystal changes (reaction: Zn(C₂H₅)₂(g) + H* → ZnC₂H₅* + C₂H₆(g); face: (0001)-2×2 with N adatoms; cover of the other sites: H; at a surface N adatom)", "what_changes": "the crystal", "here": "GaN"}], "method": {"slab": "The slab has 8 atomic layers, and was built at the bulk's r²SCAN+rVV10 lattice constants. Its lowest two layers are held, as is the underside's ending of H on three dangling bonds in four and BF₃ on the fourth. The top's reconstruction and cover were chosen, and weren't tested against others. For this record DFT relaxed all but the 45 held atoms of the slab's 126 (Ga₄₈B₃N₅₁H₁₅F₉), in a periodic cell of 11.01 by 11.01 Å at 120° (1.05 nm²) that is 30 Å high.", "dft": "Plane-wave PAW DFT in our DFT code, with a cutoff of 570 eV (around which the plane waves fade out), a 2×2 mesh of k-points shifted from Γ by 0.5 and 0.5 of a step, Gaussian smearing of 0.02 eV and a dipole correction. Each gas is one molecule in a box, at the same cutoff. Structures were converged on r²SCAN+rVV10's own forces, to 0.03 eV/Å unless a doubt says otherwise, by our optimiser, in which a learned potential only chooses the next point. Each energy is then a single point with a search for lower electronic states, magnetic ones included. The values in HSE06-D3(BJ), rev-vdW-DF2, RPBE and ωB97M-V are such single points on r²SCAN+rVV10's structures, and not those methods' own minima or saddles. RPBE has no dispersion term, so can put a state that dispersion binds, as it does a large adsorbed molecule, far too high.", "search": "Paths were searched with the potential PET-MAD (PET-MAD-S 1.6, learned from r²SCAN without spin), with D3(BJ) added. From 1 choice of reacting atoms it relaxed 112 poses with the bonds half made, tried to climb from 16 of them to saddles, and drove the bonds from 10 other starts, and found 24 paths, repeats included. 4 of the lowest paths were then tried in DFT. The record gives one that runs downhill from the gas if there is one, and otherwise the lowest, preferring those without side reactions. Each saddle has a negative curvature in DFT, and was followed down on both sides. A lower path, or another reaction altogether, may exist. Any barrier between the gas and the path's start wasn't searched for in DFT.", "zero_point_terms": "They are harmonic, from the vibrations of 20 atoms at and around the reacting bonds, with all the others held. Each is for r²SCAN+rVV10's own states, and needn't suit a method whose value is between others.", "warnings": "The optimiser's points go through the program's interface for dynamics, which can warn of a trajectory's energy whenever the search jumps to an unrelated structure. A real change of electronic state at a given structure shows against its single point, and is then listed as a doubt."}, "known_errors": ["This sort of step hasn't been checked against measurements. Where 17 of our saddles' energies from the gas were set against experiments, mostly for small molecules on silicon and metals, r²SCAN+rVV10 was off by 0.38 eV on average (70% of their mean size), and too low in 16. On the same structures the error was 0.30 eV (55%) in rev-vdW-DF2, 0.28 eV (51%) in RPBE.", "In 94 random steps of this kind, a second search with two to four times the tries found a path more than 0.1 eV lower, or one with no barrier, in 6, where barriers averaged 1.0 eV. Six slower ones hadn't ended, and neither search can find a mechanism that wasn't among its routes.", "On our structures, mostly of non-metals, VASP's single points repeated 133 of r²SCAN+rVV10's barriers to 0.008 eV on average (1% of their mean size), and 159 reaction energies to 0.012 eV (1%). A finer k-mesh moved such values by under 0.01 eV on average (under 1%), and by 0.17 eV at most.", "Energies are electronic ones, extrapolated to no smearing, with no zero-point, thermal or entropy terms and no spin–orbit coupling. They hold for this slab and coverage, and the slab's size wasn't varied for this case."], "doubts": ["Some of these results are doubtful; see the notes after them."], "reacting_bonds": {"site_and_mechanism": "the molecule's C atom bonds to the surface group's H atom, and the rest of the molecule stays on the surface", "bonds_to_form": ["C128–H125"], "bonds_to_break": ["Zn127–C128", "N119–H125"], "pairs_that_the_search_drew_together": ["Zn127–N119"]}, "outcome": "One saddle was found on the path.", "values": [{"quantity": "barrier", "definition": "The energy of the saddle less that of the path's start.", "eV": {"r²SCAN+rVV10": 1.46, "HSE06-D3(BJ)": 1.5, "rev-vdW-DF2": 1.45, "RPBE": 1.4, "ωB97M-V": 1.64}, "agreement": "The slab's 4 methods with dispersion span 0.19 eV, or 13% of r²SCAN+rVV10's value.", "zero_point_term_to_add_eV": {"r²SCAN+rVV10": -0.12}}, {"quantity": "saddle's energy from the gas", "definition": "The energy of the saddle less that of the reactants apart. It's negative where the saddle lies below the gas's level.", "eV": {"r²SCAN+rVV10": 0.74, "HSE06-D3(BJ)": 0.68, "rev-vdW-DF2": 0.95, "RPBE": 1.94, "ωB97M-V": 0.91}, "agreement": "The slab's 4 methods with dispersion agree on the sign, and span 0.27 eV, or 36% of r²SCAN+rVV10's value. RPBE, without dispersion, has the same sign as r²SCAN+rVV10.", "zero_point_term_to_add_eV": {"r²SCAN+rVV10": -0.12}}, {"quantity": "reverse barrier", "definition": "The energy of the saddle less that of the path's end.", "eV": {"r²SCAN+rVV10": 2.0, "HSE06-D3(BJ)": 2.01, "rev-vdW-DF2": 2.06, "RPBE": 2.38, "ωB97M-V": 2.15}, "agreement": "The slab's 4 methods with dispersion span 0.15 eV, or 7% of r²SCAN+rVV10's value.", "zero_point_term_to_add_eV": {"r²SCAN+rVV10": -0.16}}, {"quantity": "largest rise", "definition": "Each method's own largest rise from one state to a later one, between the reactants and the products, among the states that it calculated. In r²SCAN+rVV10 it's from the path's start to the saddle.", "eV": {"r²SCAN+rVV10": 1.46, "HSE06-D3(BJ)": 1.5, "rev-vdW-DF2": 1.45, "RPBE": 1.94, "ωB97M-V": 1.64}, "agreement": "The slab's 4 methods with dispersion span 0.19 eV, or 13% of r²SCAN+rVV10's value.", "zero_point_term_to_add_eV": {"r²SCAN+rVV10": -0.12}}, {"quantity": "adsorption energy", "definition": "The energy of the path's start less that of the reactants apart. It's negative where the gas binds, before it reacts. Only places near the reacting sites were searched.", "eV": {"r²SCAN+rVV10": -0.72, "HSE06-D3(BJ)": -0.82, "rev-vdW-DF2": -0.49, "RPBE": 0.54, "ωB97M-V": -0.74}, "agreement": "The slab's 4 methods with dispersion agree on the sign, and span 0.33 eV, or 46% of r²SCAN+rVV10's value. RPBE, without dispersion, has the opposite sign to r²SCAN+rVV10.", "zero_point_term_to_add_eV": {"r²SCAN+rVV10": 0.0}}, {"quantity": "reaction energy", "definition": "The energy of the products apart less that of the reactants apart. It's negative where the step releases energy. The surface after was relaxed from this path's end, and may not be in its lowest form.", "eV": {"r²SCAN+rVV10": -0.95, "HSE06-D3(BJ)": -0.98, "rev-vdW-DF2": -0.87, "RPBE": -0.69, "ωB97M-V": -0.89}, "agreement": "The slab's 4 methods with dispersion agree on the sign, and span 0.11 eV, or 12% of r²SCAN+rVV10's value. RPBE, without dispersion, has the same sign as r²SCAN+rVV10.", "zero_point_term_to_add_eV": {"r²SCAN+rVV10": 0.02}}, {"quantity": "reaction energy before anything leaves", "definition": "The energy of the path's end less that of the reactants apart.", "eV": {"r²SCAN+rVV10": -1.26, "HSE06-D3(BJ)": -1.33, "rev-vdW-DF2": -1.11, "RPBE": -0.44, "ωB97M-V": -1.24}, "agreement": "The slab's 4 methods with dispersion agree on the sign, and span 0.22 eV, or 17% of r²SCAN+rVV10's value. RPBE, without dispersion, has the same sign as r²SCAN+rVV10.", "zero_point_term_to_add_eV": {"r²SCAN+rVV10": 0.04}}, {"quantity": "desorption energy of what leaves", "definition": "The energy of the products apart less that of the path's end. It includes the surface's relaxation afterwards, and no barrier to it was searched for.", "eV": {"r²SCAN+rVV10": 0.31, "HSE06-D3(BJ)": 0.35, "rev-vdW-DF2": 0.24, "RPBE": -0.25, "ωB97M-V": 0.35}, "agreement": "The slab's 4 methods with dispersion agree on the sign, and span 0.11 eV, or 35% of r²SCAN+rVV10's value. RPBE, without dispersion, has the opposite sign to r²SCAN+rVV10.", "zero_point_term_to_add_eV": {"r²SCAN+rVV10": -0.02}}], "rate_constants": {"about": "log₁₀ of rates in s⁻¹ over one saddle at one site, by harmonic transition-state theory. Each takes its method's energies, and r²SCAN+rVV10's quantum vibrations of the atoms that the zero-point terms cover, with those under 50 cm⁻¹ raised to that. The spread is that of the methods with dispersion. It isn't the whole error, since tunnelling, other paths, anharmonic motion and the other atoms' entropy are left out. None is given where a barrier is too low for the theory, or from a molecule that the method binds by under 3kT. They haven't been checked against measurements, and aren't rates of growth or etching.", "tables": [{"of": "From the gas over the saddle. It's for a free site and an ideal gas at 1 Torr, and holds while adsorbed molecules mostly desorb again. None is given where they would mostly fill the site.", "rates": [{"celsius": 700, "log10_per_second": {"r²SCAN+rVV10": -1.9, "HSE06-D3(BJ)": -1.6, "rev-vdW-DF2": -3.0, "RPBE": -8.2, "ωB97M-V": -2.8}, "spread_in_decades": 1.4}, {"celsius": 900, "log10_per_second": {"r²SCAN+rVV10": -1.2, "HSE06-D3(BJ)": -0.9, "rev-vdW-DF2": -2.1, "RPBE": -6.4, "ωB97M-V": -1.9}, "spread_in_decades": 1.2}, {"celsius": 1100, "log10_per_second": {"r²SCAN+rVV10": -0.7, "HSE06-D3(BJ)": -0.4, "rev-vdW-DF2": -1.4, "RPBE": -5.1, "ωB97M-V": -1.3}, "spread_in_decades": 1.0}]}, {"of": "From the path's start over the saddle. The molecule can desorb instead, so this doesn't rank gases by how readily they react.", "rates": [{"celsius": 700, "log10_per_second": {"r²SCAN+rVV10": 6.2, "HSE06-D3(BJ)": 6.0, "rev-vdW-DF2": 6.3, "RPBE": null, "ωB97M-V": 5.2}, "spread_in_decades": 1.1}, {"celsius": 900, "log10_per_second": {"r²SCAN+rVV10": 7.4, "HSE06-D3(BJ)": 7.2, "rev-vdW-DF2": 7.5, "RPBE": null, "ωB97M-V": 6.6}, "spread_in_decades": 0.9}, {"celsius": 1100, "log10_per_second": {"r²SCAN+rVV10": 8.3, "HSE06-D3(BJ)": 8.1, "rev-vdW-DF2": 8.3, "RPBE": null, "ωB97M-V": 7.6}, "spread_in_decades": 0.7}]}, {"of": "Backwards from the path's end over the saddle. The molecule can desorb instead, so this doesn't rank gases by how readily they react.", "rates": [{"celsius": 700, "log10_per_second": {"r²SCAN+rVV10": 2.6, "HSE06-D3(BJ)": 2.5, "rev-vdW-DF2": null, "RPBE": null, "ωB97M-V": 1.8}}, {"celsius": 900, "log10_per_second": {"r²SCAN+rVV10": null, "HSE06-D3(BJ)": 4.2, "rev-vdW-DF2": null, "RPBE": null, "ωB97M-V": 3.6}}]}]}, "states": {"about": "All of these are r²SCAN+rVV10's, unless a key names another method. An atom's number is its place in the cell, and a bonded neighbour is any atom within about 1.3 times the sum of the covalent radii, which at a saddle can be a mere contact. Energies count from the surface before the step, with any arriving gas far away. An imaginary wavenumber is from DFT's curvature along a direction that the optimiser's model gave, so its size is a lower limit. Stiff vibrations are the harmonic ones above 1300 cm⁻¹, of the atoms around the reacting bonds alone. A slab's gap and edges are those of the whole thin slab at its k-points, surface states and underside included, so they aren't the material's own. Those points omit Γ, so they can overstate even the slab's gap, and serve only to compare states. Where a molecule has no bound empty level, its LUMO is a state of its box. The dipole is the whole cell's, and is positive where its positive end is on top.", "in_order": [{"state": "the surface before the step", "is": "a minimum", "lengths_Å": {"N119–H125": 1.02}, "stiff_vibrations_per_cm": [3511], "bonded_neighbours_Å": {"N119": "H125 1.02, Ga10 2.06, Ga7 2.06, Ga6 2.06", "H125": "N119 1.02"}, "bader_charges_e": {"N119": -1.41, "H125": 0.37}, "gap_eV": {"r²SCAN+rVV10": 2.74, "HSE06-D3(BJ)": 3.58}, "band_edges_from_the_vacuum_eV": {"r²SCAN+rVV10": {"highest_filled": -5.55, "lowest_empty": -2.81}, "HSE06-D3(BJ)": {"highest_filled": -6.02, "lowest_empty": -2.44}}, "dipole_e_Å": 1.57}, {"state": "the arriving gas", "is": "a molecule of ZnC₄H₁₀", "lengths_Å": {"Zn127–C128": 1.93}, "bonded_neighbours_Å": {"Zn127": "C128 1.93, C135 1.93", "C128": "H134 1.10, H133 1.10, C129 1.53, Zn127 1.93"}, "bader_charges_e": {"Zn127": 0.78, "C128": -0.31}, "homo_lumo_gap_eV": {"r²SCAN+rVV10": 5.11, "HSE06-D3(BJ)": 5.47}}, {"state": "the path's start", "is": "a minimum", "energy_eV": -0.72, "lengths_Å": {"C128–H125": 3.42, "Zn127–C128": 1.95, "N119–H125": 1.02, "Zn127–N119": 3.11}, "bonded_neighbours_Å": {"N119": "H125 1.02, Ga6 2.06, Ga10 2.07, Ga7 2.08", "H125": "N119 1.02", "Zn127": "C128 1.95, C135 1.96", "C128": "H133 1.10, H134 1.10, C129 1.53, Zn127 1.95"}, "bader_charges_e": {"N119": -1.41, "H125": 0.35, "Zn127": 0.79, "C128": -0.29, "sum over the atoms from the gas": -0.07}, "gap_eV": {"r²SCAN+rVV10": 2.71, "HSE06-D3(BJ)": 3.57}, "dipole_e_Å": 1.52}, {"state": "the saddle", "is": "a saddle", "energy_eV": 0.74, "lengths_Å": {"C128–H125": 1.46, "Zn127–C128": 2.21, "N119–H125": 1.35, "Zn127–N119": 2.07}, "angles_deg": {"Zn127–C128–H125": 50, "N119–H125–C128": 170}, "imaginary_wavenumber_per_cm": 1500, "bonded_neighbours_Å": {"N119": "H125 1.35, Ga10 2.05, Ga6 2.08, Ga7 2.14, Zn127 2.07", "H125": "N119 1.35, Zn127 1.70", "Zn127": "H125 1.70, C135 1.94, C128 2.21, N119 2.07", "C128": "H133 1.09, H134 1.10, C129 1.53, Zn127 2.21"}, "bader_charges_e": {"N119": -1.53, "H125": 0.33, "Zn127": 0.91, "C128": -0.34}, "gap_eV": {"r²SCAN+rVV10": 2.02, "HSE06-D3(BJ)": 2.89}, "dipole_e_Å": 1.57}, {"state": "the path's end", "is": "a minimum", "energy_eV": -1.26, "lengths_Å": {"C128–H125": 1.09, "Zn127–C128": 3.48, "N119–H125": 3.33, "Zn127–N119": 1.81}, "bonded_neighbours_Å": {"N119": "Zn127 1.81, Ga10 2.06, Ga6 2.06, Ga7 2.07", "H125": "C128 1.09", "Zn127": "N119 1.81, C135 1.92", "C128": "H133 1.09, H134 1.09, H125 1.09, C129 1.52"}, "bader_charges_e": {"N119": -1.54, "H125": -0.03, "Zn127": 0.88, "C128": 0.04}, "gap_eV": {"r²SCAN+rVV10": 2.74, "HSE06-D3(BJ)": 3.58}, "dipole_e_Å": 1.58}, {"state": "the surface after the step", "is": "a minimum", "lengths_Å": {"Zn127–N119": 1.81}, "bonded_neighbours_Å": {"N119": "Zn127 1.81, Ga10 2.06, Ga6 2.07, Ga7 2.07", "Zn127": "N119 1.81, C135 1.91"}, "bader_charges_e": {"N119": -1.54, "Zn127": 0.87}, "gap_eV": {"r²SCAN+rVV10": 2.72, "HSE06-D3(BJ)": 3.56}, "band_edges_from_the_vacuum_eV": {"r²SCAN+rVV10": {"highest_filled": -5.6, "lowest_empty": -2.88}, "HSE06-D3(BJ)": {"highest_filled": -6.09, "lowest_empty": -2.52}}, "dipole_e_Å": 1.54}, {"state": "the leaving gas", "is": "a molecule of C₂H₆", "lengths_Å": {"C128–H125": 1.09}, "bonded_neighbours_Å": {"H125": "C128 1.09", "C128": "H125 1.09, H134 1.09, H133 1.09, C129 1.52"}, "bader_charges_e": {"H125": -0.02, "C128": 0.06}, "homo_lumo_gap_eV": {"r²SCAN+rVV10": 8.37, "HSE06-D3(BJ)": 8.77}}]}, "structures": {"about": "Positions in Å of the reacting groups and the atoms that hold them, with the vacuum along +z. The slab is periodic in its plane, so two bonded atoms may be printed a cell apart. The minima and saddles are r²SCAN+rVV10's.", "the path's start": "Ga6 3.60 3.32 16.45; Ga7 1.08 4.77 16.46; Ga10 3.59 6.21 16.44; N119 2.77 4.76 17.67; H125 2.81 4.81 18.68; Zn127 1.00 3.15 19.65; C128 2.31 1.92 20.42; C129 3.53 1.63 19.56; H130 4.19 0.87 19.99; H131 3.22 1.25 18.58; H132 4.14 2.52 19.38; H133 2.62 2.31 21.39; H134 1.78 0.98 20.64; C135 -0.21 4.69 19.54; C136 -1.69 4.47 19.85; H137 -2.25 5.41 19.89; H138 -2.18 3.84 19.10; H139 -1.84 3.97 20.81; H140 0.22 5.37 20.29; H141 -0.11 5.24 18.60", "the saddle": "Ga6 3.58 3.33 16.43; Ga7 1.09 4.76 16.40; Ga10 3.58 6.20 16.46; N119 2.79 4.78 17.70; H125 3.12 4.34 18.93; Zn127 1.55 4.85 19.36; C128 3.25 3.77 20.26; C129 4.07 2.59 19.74; H130 4.53 2.00 20.54; H131 3.44 1.90 19.16; H132 4.88 2.93 19.09; H133 3.88 4.46 20.83; H134 2.51 3.38 20.98; C135 -0.23 5.45 19.83; C136 -1.24 4.31 19.96; H137 -2.26 4.67 20.15; H138 -1.29 3.69 19.06; H139 -0.99 3.63 20.78; H140 -0.18 6.02 20.76; H141 -0.56 6.17 19.07", "the path's end": "Ga6 3.58 3.33 16.45; Ga7 1.09 4.77 16.44; Ga10 3.58 6.20 16.44; N119 2.75 4.77 17.67; H125 5.06 2.80 19.03; Zn127 2.63 4.81 19.48; C128 4.95 2.26 19.98; C129 5.13 0.76 19.80; H130 5.05 0.23 20.75; H131 4.37 0.34 19.14; H132 6.11 0.52 19.38; H133 5.68 2.68 20.67; H134 3.96 2.49 20.37; C135 2.46 4.86 21.39; C136 1.57 3.74 21.97; H137 1.51 3.81 23.06; H138 0.55 3.79 21.58; H139 1.96 2.75 21.73; H140 3.46 4.81 21.82; H141 2.05 5.84 21.67"}, "notes_on_the_results": {"doubts": ["Off the path, the search met a minimum at -1.75 eV in r²SCAN+rVV10, in which bonds have already changed (Ga6–C135 formed, and Zn127–C135 parted). So there may be an easier way, and no value counts from it."]}, "run_times": ["relaxations with the learned potential PET-MAD and D3(BJ) (126 atoms): 47 s on 8 vCPUs (AMD EPYC).", "search for the step's paths with the learned potential PET-MAD and D3(BJ) (141 atoms): 1,208 s on 16 vCPUs (Intel Xeon).", "r²SCAN+rVV10 relaxation in our DFT code, with the learned potential PET-MAD choosing the steps, 5 runs (126 to 141 atoms): 82 to 195 s each on 16 vCPUs (AMD EPYC, Intel Xeon).", "r²SCAN+rVV10 single point in our DFT code, with a search for lower electronic states, 8 runs (126 to 141 atoms): 141 to 651 s each on 16 vCPUs (AMD EPYC, Intel Xeon).", "r²SCAN+rVV10 relaxation of a molecule in our DFT code, with the learned potential PET-MAD choosing the steps, 2 runs (8 to 15 atoms): 18 to 122 s each on 8 vCPUs (AMD EPYC, Intel Xeon).", "r²SCAN+rVV10 single point of a molecule in our DFT code, with a search for lower electronic states, 2 runs (8 to 15 atoms): 14 to 101 s each on 8 vCPUs (AMD EPYC, Intel Xeon).", "r²SCAN+rVV10 search for saddles and their ends in our DFT code, with the learned potential PET-MAD choosing the steps (141 atoms): 4,491 s on 16 vCPUs (Intel Xeon).", "rev-vdW-DF2 single point of a molecule in our DFT code, with a search for lower electronic states, 2 runs (8 to 15 atoms): 13 to 22 s each on 8 vCPUs (AMD EPYC).", "RPBE single point of a molecule in our DFT code, with a search for lower electronic states, 2 runs (8 to 15 atoms): 12 to 66 s each on 8 vCPUs (AMD EPYC, Intel Xeon).", "HSE06-D3(BJ) single point of a molecule in our DFT code, with a search for lower electronic states, 2 runs (8 to 15 atoms): 31 to 64 s each on 8 vCPUs (AMD EPYC, Intel Xeon).", "ωB97M-V single point of a molecule in our DFT code, with a search for lower electronic states, 2 runs (8 to 15 atoms): 48 to 198 s each on 8 vCPUs (AMD EPYC).", "rev-vdW-DF2 single point in our DFT code, with a search for lower electronic states, 2 runs (126 to 141 atoms): 107 to 176 s each on 16 vCPUs (AMD EPYC).", "RPBE single point in our DFT code, with a search for lower electronic states, 2 runs (126 to 141 atoms): 88 to 381 s each on 16 vCPUs (AMD EPYC, Intel Xeon).", "HSE06-D3(BJ) single point in our DFT code, with a search for lower electronic states (126 atoms): 34 s on one H200.", "ωB97M-V single point in our DFT code, with a search for lower electronic states (126 atoms): 74 s on one H200.", "rev-vdW-DF2 single points on 4 structures in our DFT code, with a search for lower electronic states (141 atoms): 605 s on 16 vCPUs (AMD EPYC).", "RPBE single points on 4 structures in our DFT code, with a search for lower electronic states (141 atoms): 647 s on 16 vCPUs (AMD EPYC).", "HSE06-D3(BJ) single points on 4 structures in our DFT code, with a search for lower electronic states (141 atoms): 5,412 s on 16 vCPUs (AMD EPYC).", "a run of our DFT code that needed more memory (133 atoms): 1,652 s on 16 vCPUs (AMD EPYC).", "ωB97M-V single points on 4 structures in our DFT code, with a search for lower electronic states (141 atoms): 301 s on one H100.", "r²SCAN+rVV10 force constants by finite differences in our DFT code, 6 runs (126 to 141 atoms): 429 to 4,892 s each on 16 vCPUs (AMD EPYC, Intel Xeon).", "r²SCAN+rVV10 force constants by finite differences in our DFT code, 2 runs (8 to 15 atoms): 322 to 745 s each on 8 vCPUs (Intel Xeon).", "HSE06-D3(BJ) single point in our DFT code, with a search for lower electronic states (141 atoms): 29 s on one H100.", "ωB97M-V single point in our DFT code, with a search for lower electronic states (141 atoms): 76 s on one H100."]}